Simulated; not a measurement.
{"formula": "Tl2Cu(SeO3)2", "space_group": "C2/m", "property": "effective masses", "method": {"name": "r²SCAN+rVV10 without spin–orbit coupling or phonons, as the bare bands' conductivity masses, averaged over each edge's carriers at 300 K", "program": "The DFT code and BoltzTraP2 26.3.1"}, "notes": ["A carrier's mass is the harmonic mean over directions.", "The distance to the next band is the least at one k-point, among the states within 0.1 eV of the edge.", "The moments are held in their order, which a real crystal may have lost at 300 K. Another order, even of nearly the same energy, can halve or double a heavy mass.", "Values are capped at 50 mₑ. A heavier mass is only rough, and the interpolation's noise can make it far too light.", "The remaining notes are on the crystal's structure and ground state.", "r²SCAN binds monovalent Cu in oxides too weakly against divalent Cu and the metal, by about 0.1 eV for each Cu atom in our test against measurement. So it makes Cu₂O unstable against CuO and Cu, though the real one is stable.", "Without a U, the gap in r²SCAN+rVV10 of a compound with moments on an open d shell can be several times too narrow.", "r²SCAN+rVV10 can choose the wrong magnetic order, or give one to a crystal that really has none."], "caution": "Some of these results are doubtful; see the notes after them.", "values": {"electron_mass_mₑ": 8.7, "electron_masses_by_direction_mₑ": {"along b": 3.7, "at 16° from the normal to the ab plane": 18, "at 16° from a": "over 50"}, "electron_density_of_states_mass_mₑ": 8.9, "effective_density_of_conduction_states_at_300_K_per_cm3": 6.7e+20, "distance_to_the_next_conduction_band_of_its_spin_eV": 1.49, "hole_mass_mₑ": 4.2, "hole_masses_by_direction_mₑ": {"along b": 2.5, "at 11° from the normal to the ab plane": 3.4, "at 11° from a": "over 50"}, "hole_density_of_states_mass_mₑ": 5.4, "effective_density_of_valence_states_at_300_K_per_cm3": 3.2e+20, "distance_to_the_next_valence_band_of_its_spin_eV": 0.36}, "structure": {"cell": {"a": 11.955, "b": 5.251, "c": 7.6, "beta": 128.18}, "sites": [["Tl", "4i", 0.1856, 0, 0.7423], ["Cu", "2a", 0, 0, 0], ["Se", "4i", 0.4412, 0, 0.6805], ["O", "4i", 0.3794, 0, 0.1508], ["O", "8j", 0.1067, 0.2486, 0.2348]], "relaxed_in": "r²SCAN+rVV10", "starting_structure": "a calculated one from the Alexandria database"}, "ground_state": {"method": "r²SCAN+rVV10", "program": "dft", "energy_above_hull_meV_per_atom": 33, "magnetic_order": "antiferromagnetic"}, "notes_on_the_results": {"notes": ["Electrons: 3.69 mₑ along b, 17.7 at 16° from the normal to the ab plane and 62 at 16° from a, with a harmonic mean of 8.74. Their density-of-states mass, with all bands and valleys, is 8.92 mₑ. At the edge's own wavevector, the next band of its spin lies 1.95 eV higher. Among the states within 0.1 eV of the edge, that vertical distance falls to about 1.49 eV.", "Holes: 2.53 mₑ along b, 3.40 at 11° from the normal to the ab plane and 52 at 11° from a, with a harmonic mean of 4.23. Their density-of-states mass, with all bands and valleys, is 5.44 mₑ. At the edge's own wavevector, the next band of its spin lies 0.65 eV lower. Among the states within 0.1 eV of the edge, that vertical distance falls to about 0.36 eV.", "The gap of these bands, 1.24 eV, is well under HSE06's, 2.83, but HSE06 can overstate the gaps of such compounds, so either may be the nearer.", "The magnetic cell is twice as large as the crystal's primitive cell. That folds the bands, so the next band can be the same one, brought from another wavevector."], "on_the_method": {"known_error": "We have no test on magnets or on bands as narrow as its electrons' and holes', whose masses depend strongly on the functional, and whose real carriers often hop as small polarons."}}, "run_times": {"this_property": ["r²SCAN+rVV10 single point with band energies, 5 runs (22 atoms, 120 k-points, spin-polarised): from 8 s (bands at 1 k-point) to 3.0 min (bands at 320 k-points) on 16 vCPUs, summing to 6.8 min.", "BoltzTraP2, band interpolation and Boltzmann transport (22 atoms, 6 bands, 279 irreducible k-points): 3 s on 4 vCPUs (AMD EPYC).", "Together these used 1.8 vCPU-hours."]}}